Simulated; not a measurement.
{"formula": "Ta6WRu3", "space_group": "P2_1/m", "property": "Bader charges", "method": {"name": "r²SCAN, with Bader's analysis of the density", "program": "our DFT code", "known_error": "In our tests on over 100 crystals, our DFT code's and VASP's mean charges of an element differed by 0.01 e in the median, and by about 0.3 e at most, in perchlorates, where our DFT code's match a calculation with all the electrons."}, "notes": ["Sites are numbered by element in the order of the structure's list, and are given only where an element's atoms differ by 0.05 e or more.", "A Bader charge is not an oxidation state: in a salt it's usually smaller, and in an alloy it also counts how the atoms share the space.", "Our own script averages the atoms' charges, and gives any maximum of the density on a bond between two like atoms of a non-metal or metalloid to those atoms.", "Electrons between the atoms, as in an electride, count as an atom's unless the density has a maximum there.", "The values leave out spin–orbit coupling."], "values": {"mean_charges_e": {"Ta": 0.76, "W": -0.81, "Ru": -1.25}, "charges_of_unlike_sites_e": {"Ta1": 1.09, "Ta2": 0.9, "Ta3": 0.02, "Ta4": 0.75, "Ta5": 0.9, "Ta6": 0.89, "Ru1": -1.21, "Ru2": -1.28, "Ru3": -1.25}, "mean_basin_volumes_Å3": {"Ta": 14.7, "W": 18.7, "Ru": 18.7}}, "structure": {"cell": {"a": 7.837, "b": 4.505, "c": 9.594, "beta": 105.67}, "sites": [["Ta", "2e", 0.0486, 0.25, 0.3999], ["Ta", "2e", 0.2515, 0.25, 1.0002], ["Ta", "2e", 0.3478, 0.25, 0.3028], ["Ta", "2e", 0.4478, 0.25, 0.6008], ["Ta", "2e", 0.6502, 0.25, 0.1993], ["Ta", "2e", 0.8511, 0.25, 0.8007], ["W", "2e", 0.5493, 0.25, 0.8986], ["Ru", "2e", 0.1447, 0.25, 0.6987], ["Ru", "2e", 0.7581, 0.25, 0.4974], ["Ru", "2e", 0.9494, 0.25, 0.1008]], "relaxed_in": "r²SCAN", "starting_structure": "a calculated one from the Alexandria database"}, "ground_state": {"method": "r²SCAN", "program": "our DFT code", "energy_above_hull_meV_per_atom": 10, "magnetic_order": "none"}, "run_times": {"this_property": ["Our DFT code, r²SCAN single point with Bader charges (20 atoms, 280 k-points): 66 s on 16 vCPUs (Intel Xeon)."]}}